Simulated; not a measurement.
{"formula": "Sc2IrPt", "space_group": "P4/mmm", "property": "Bader charges", "method": {"name": "r²SCAN, with Bader's analysis of the density", "program": "our DFT code", "known_error": "In our tests on over 100 crystals, our DFT code's and VASP's mean charges of an element differed by 0.01 e in the median, and by about 0.3 e at most, in perchlorates, where our DFT code's match a calculation with all the electrons."}, "notes": ["A Bader charge is not an oxidation state: in a salt it's usually smaller, and in an alloy it also counts how the atoms share the space.", "Our own script averages the atoms' charges, and gives any maximum of the density on a bond between two like atoms of a non-metal or metalloid to those atoms.", "Electrons between the atoms, as in an electride, count as an atom's unless the density has a maximum there.", "The values leave out spin–orbit coupling."], "caution": "The crystal's structure or ground state is in some doubt; see the notes after the results.", "values": {"mean_charges_e": {"Sc": 1.66, "Ir": -1.72, "Pt": -1.6}, "mean_basin_volumes_Å3": {"Sc": 9.8, "Ir": 24.5, "Pt": 24.5}}, "structure": {"cell": {"a": 3.189, "c": 6.737}, "sites": [["Sc", "2g", 0, 0, 0.2456], ["Ir", "1c", 0.5, 0.5, 0], ["Pt", "1d", 0.5, 0.5, 0.5]], "relaxed_in": "r²SCAN", "starting_structure": "a calculated one from the Alexandria database"}, "ground_state": {"method": "r²SCAN", "program": "our DFT code", "energy_above_hull_meV_per_atom": 13, "magnetic_order": "none"}, "notes_on_the_results": {"notes": ["The remaining notes are on the crystal's structure and ground state.", "Learned potentials relaxed some other structures of this formula and put them higher, and DFT didn't calculate them, so one may still be lower."]}, "run_times": {"this_property": ["Our DFT code, r²SCAN single point with Bader charges (4 atoms, 3,072 k-points): 19 s on 4 vCPUs (AMD EPYC)."]}}